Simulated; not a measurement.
{"formula": "PdIn4", "space_group": "I4/mmm", "property": "plasma frequency and Fermi velocity", "method": {"name": "r²SCAN", "program": "The DFT code and BoltzTraP2 26.3.1", "known_error": "In our tests on 28 metals, its plasma frequencies missed the measured ones by 13% in the median and were mostly too high, most of all in the magnets Fe and FeSn, at 1.7 and 2.6 times the measured."}, "notes": ["BoltzTraP2 interpolated the bands from 387 irreducible k-points. The sums over the Fermi surface are at 300 K, without spin–orbit coupling. The plasma frequency is Drude's, unscreened. All electrons are taken to have one mean free path λ, which isn't calculated. Correlations that make electrons heavier are left out."], "structure": {"cell": {"a": 4.443, "c": 12.443}, "sites": [["Pd", "2a", 0, 0, 0], ["In", "8g", 0, 0.5, 0.1315]], "relaxed_in": "r²SCAN", "starting_structure": "a calculated one from the Alexandria database"}, "values": {"plasma_frequency_eV": 7.16, "rms_fermi_velocity_1e5_m_per_s": 10.5, "resistivity_times_mean_free_path_1e-16_ohm_m2": 10.5, "lowest_plasma_frequency_eV": 7.09, "highest_plasma_frequency_eV": 7.2, "resistivity_times_mean_free_path_along_best_axis_1e-16_ohm_m2": 10.5, "resistivity_times_mean_free_path_along_worst_axis_1e-16_ohm_m2": 10.5}, "ground_state": {"method": "r²SCAN", "program": "dft", "energy_above_hull_meV_per_atom": 46, "magnetic_order": "none"}, "notes_on_the_results": {"notes": ["The plasma frequency is 7.20 eV in the ab plane and 7.09 along c, with a root mean square of 7.16. On their own k-mesh, these sums have 0.44 states per eV and atom at the Fermi level.", "The remaining notes are on the crystal's structure and ground state.", "The crystal's relaxation began in space group Ccce with 10 atoms in the primitive cell, and ended within 0.03 Å of the higher symmetry of space group I4/mmm."]}, "run_times": {"this_property": ["r²SCAN single point with band energies, 4 runs (5 atoms, 400 k-points): from 5 s (bands at 65 k-points) to 19 s (bands at 320 k-points) on 4 vCPUs, summing to 45 s.", "r²SCAN single point with band energies (5 atoms, 400 k-points, bands at 387 k-points): 10 s on 16 vCPUs (Intel Xeon).", "BoltzTraP2, band interpolation and Boltzmann transport, 3 runs (5 atoms): from 11 s (6 bands, 161 irreducible k-points) to 20 s (6 bands, 387 irreducible k-points) on 4 vCPUs (AMD EPYC), summing to 43 s.", "Together these used 8.5 vCPU-minutes."]}}